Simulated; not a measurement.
{"formula": "Ba3SiO5", "space_group": "I4/mcm", "property": "quasiparticle band gap", "method": {"name": "G₀W₀ from r²SCAN, without phonons or spin–orbit coupling, but for the values that name the coupling", "program": "dft", "known_error": "In our tests on 25 oxides such as SnO₂, CaO and LaAlO₃, G₀W₀ from r²SCAN missed 12 measured band gaps by 0.4 eV on average, either way, and lay 0.3 above 13 edges of absorption."}, "notes": ["For the gap with spin–orbit coupling, each band edge is moved as the coupling moves it in r²SCAN.", "Excitons absorb light below this gap: by some tens of meV in a covalent semiconductor, by up to several tenths of an eV in an oxide, and by 1 to 4 eV where molecular ions or separate groups, such as NO₂⁻ or VO₄³⁻, hold them.", "The DFT code gives the quasiparticle levels, and our own scripts extrapolate them in plane waves and k-points and interpolate them onto a denser mesh of k-points.", "Coordinates of k are in the reciprocal axes of the conventional cell."], "caution": "Some of these results are doubtful; see the notes after them.", "values": {"band_gap_eV": 5.73, "gap_type": "indirect, but nearly direct", "valence_top_at": "Γ", "conduction_bottom_at": "zone-boundary point k = (0, 0, 1)", "least_direct_gap_eV": 5.75, "least_direct_gap_at": "zone-boundary point k = (0, 0, 1)", "numerical_error_eV": 0.1, "quasiparticle_weight_at_valence_top": 0.77, "quasiparticle_weight_at_conduction_bottom": 0.85, "gap_between_the_same_states_in_r²SCAN_eV": 4.01, "gap_between_the_same_states_with_bare_exchange_eV": 13.2, "band_gap_with_spin_orbit_eV": 5.7, "least_direct_gap_with_spin_orbit_eV": 5.73}, "structure": {"cell": {"a": 7.299, "c": 11.274}, "sites": [["Ba", "4a", 0, 0, 0.25], ["Ba", "8h", 0.1825, 0.6825, 0], ["Si", "4b", 0, 0.5, 0.25], ["O", "4c", 0, 0, 0], ["O", "16l", 0.1272, 0.6272, 0.3373]], "relaxed_in": "r²SCAN", "starting_structure": "a measured one from the Crystallography Open Database"}, "ground_state": {"method": "r²SCAN", "program": "dft", "energy_above_hull_meV_per_atom": 0, "band_gap_eV": 4.01, "magnetic_order": "none"}, "notes_on_the_results": {"notes": ["Other k-points, in another valley or along a flat band, lie so near an edge in energy that whether the gap is direct is too close to tell.", "On 16 k-points, with the screening and the empty bands cut off at 100 eV, G₀W₀'s gap is an unconverged 5.16 eV. Extrapolating the mesh, from 8 and 16 points, changes that by 0.00 eV. Extrapolating the basis, by runs with harder PAW files and cutoffs of up to 260 eV on a coarser mesh, and by a remainder that is fitted to higher cutoffs in small cells, changes it by +0.57 eV. The numerical error is about ±0.10 eV, mostly from the basis."]}, "run_times": {"this_property": ["G₀W₀@r²SCAN quasiparticle energies with their ground state, 4 runs (18 atoms): from 64 s (4 k-points, 746 bands, 100 eV screening cutoff) to 13 min (4 k-points, 798 bands, 105 eV screening cutoff) on 4 vCPUs, summing to 19 min.", "G₀W₀@r²SCAN quasiparticle energies with their ground state, 2 runs (18 atoms, 4 k-points): 2.2 min (1,509 bands, 165 eV screening cutoff) and 14 min (2,923 bands, 260 eV screening cutoff) on 16 vCPUs (AMD EPYC).", "r²SCAN single point with band energies (18 atoms, 32 k-points, bands at 2 k-points): 9 s on 4 vCPUs (Intel Xeon).", "r²SCAN+SOC single point with band energies (18 atoms, 32 k-points, with a search for the band edges): 4.2 min on 16 vCPUs (Intel Xeon).", "Together these used 6.8 vCPU-hours."]}}